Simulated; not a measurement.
{"material": "amorphous Si₅₆Al₁₇Ge₁₆Zr₁₁ oxide", "family": "silicate glasses and oxynitrides", "design": {"base": "Si", "second": "Al", "second_percent": 17, "third": "Ge", "third_percent": 16, "fourth": "Zr", "fourth_percent": 11, "nitrogen": 0}, "nominal_atomic_percent": {"Al": 5.83, "Ge": 5.49, "O": 65.69, "Si": 19.21, "Zr": 3.77}, "method": "One cell of this glass, which learned potentials quenched from the melt and DFT then relaxed. One cell's values scatter about the glass's. Springs kept the hot anions from pairing. So fast a quench leaves more disorder than a real glass has, and the composition may really crystallise or unmix. VASP then calculated the cells in r²SCAN+rVV10 at one k-point, without spin. A learned potential proposes how the ions follow a strain or a field, and directions in which it slides are pinned. That can leave one cell's modulus a fifth too high. The moduli are Voigt's averages, an upper bound. Neighbours are counted within 1.32 times the cation's usual distance to its three nearest anions, and their means are over the cations. The mean bond length averages each kind of bond's median. The formation energy is from the elements' crystals and molecules, with no correction. The electrons' responses are plain r²SCAN's. The spectrum is of independent electrons on a finer mesh, with the empty bands raised by HSE06's shift. Tauc's line is fitted where α is 30,000 to 200,000 per cm, and no gap is given where it ends well below the cells' lowest transitions. The index is at 633 nm, from ε∞ in a finite field, with that spectrum's dispersion.", "check_against_measurements": {"summary": "Against measurements on dense films and bulk glasses of oxides and oxynitrides, this method's mean error, and its root-mean-square error in a change, were: density 1% low and 5% (45 cases); Young's modulus 18% low and 21% (29 cases); index 1% high and 3% (34 cases); dielectric constant κ 3% low and 37% (76 cases); Tauc gap 13% low and 23% (31 cases, and 1 with no value). Over amorphous materials of all sorts, they were 1% high and 2% for 50 bond lengths, and 1% high and 13% for 53 coordination numbers. No formation energy or thermal conductivity was compared.", "properties": {"density": {"bar": "met", "least_change_taken_as_resolved": "12%"}, "Young's modulus": {"bar": "missed, with an error in a change of 21% (23% among films), against a bar of 11% and 64% for predicting no change", "least_change_taken_as_resolved": "26%"}, "refractive index": {"bar": "missed, with an error in a change of 4.1% among films, against a bar of 3.5% and 19% for predicting no change", "least_change_taken_as_resolved": "7%"}, "dielectric constant κ": {"bar": "missed, with an error in a change of 37% (45% among films), against a bar of 15% and 90% for predicting no change", "least_change_taken_as_resolved": "57%"}, "Tauc gap": {"bar": "missed, with an error in a change of 23%, against a bar of 9% and 39% for predicting no change", "least_change_taken_as_resolved": "26%"}, "mean bond length": {"bar": "missed, with an error in a change of 2.7% among films, against a bar of 2% and 22% for predicting no change", "least_change_taken_as_resolved": "4%"}, "mean coordination number": {"bar": "missed, with an error in a change of 13% (15% among films), against a bar of 10% and 69% for predicting no change", "least_change_taken_as_resolved": "17%"}}}, "atoms_in_the_cell": {"Al": 6, "Ge": 5, "O": 65, "Si": 19, "Zr": 4}, "density_g_per_cm3": 3.056, "youngs_modulus_gpa": 67.011, "mean_coordination": 4.235, "mean_bond_length_angstrom": 1.742, "formation_energy_ev_per_atom": -2.869, "static_dielectric_constant": 6.469, "refractive_index": 1.624, "tauc_gap_ev": 5.251, "bulk_modulus_gpa": 58.426, "shear_modulus_gpa": 25.599, "electronic_dielectric_constant": 2.594, "hse06_gap_between_levels_at_gamma_ev": 4.633, "failures": [], "structure_from_the_learned_potential": {"cubic_cell_side_angstrom": 11.037, "positions_angstrom": {"Al": [[8.53, 7.533, 1.348], [3.249, 3.055, 4.509], [0.838, 4.065, 6.528], [3.258, 8.528, 6.257], [8.414, 2.891, 4.355], [5.246, 1.595, 6.782]], "Ge": [[6.242, 7.206, 3.482], [2.698, 2.264, 1.699], [4.798, 4.738, 2.193], [8.016, 2.623, 7.576], [7.53, 5.61, 6.747]], "O": [[3.36, 10.341, 9.45], [4.725, 9.505, 6.995], [1.243, 5.473, 7.683], [6.75, 2.529, 4.053], [4.391, 1.717, 4.977], [10.665, 4.325, 10.624], [7.986, 5.046, 5.126], [3.197, 7.112, 7.182], [3.04, 8.129, 4.6], [8.084, 4.353, 7.866], [3.101, 6.063, 9.585], [9.332, 9.691, 9.537], [3.694, 5.197, 0.919], [3.166, 8.377, 1.95], [7.929, 10.177, 4.431], [9.637, 4.002, 3.708], [0.824, 8.076, 2.992], [6.268, 4.155, 1.472], [6.676, 1.49, 8.175], [3.682, 4.53, 7.549], [10.058, 2.416, 1.224], [8.661, 2.135, 6.013], [4.815, 7.419, 0.128], [0.161, 0.355, 2.369], [5.821, 5.84, 6.755], [3.879, 3.266, 2.661], [2.322, 9.822, 7.001], [4.766, 10.02, 0.555], [8.5, 7.031, 6.942], [5.566, 5.083, 10.133], [2.227, 10.283, 3.495], [0.302, 2.811, 7.555], [0.377, 1.848, 10.041], [8.62, 0.226, 1.505], [3.902, 0.983, 7.611], [6.24, 0.427, 5.79], [8.096, 5.096, 10.804], [5.843, 0.288, 3.049], [6.967, 9.125, 8.517], [7.021, 2.775, 10.421], [10.838, 8.622, 7.641], [1.546, 3.259, 0.924], [4.903, 6.118, 3.232], [7.66, 8.669, 0.251], [9.906, 6.766, 4.104], [5.776, 8.621, 2.396], [9.864, 6.596, 0.828], [7.216, 0.012, 10.304], [8.795, 10.206, 6.963], [2.977, 0.871, 0.716], [1.81, 3.57, 5.257], [7.522, 6.634, 2.49], [2.158, 1.789, 3.308], [9.878, 6.323, 9.284], [4.971, 1.271, 10.229], [10.892, 0.228, 7.983], [9.23, 1.44, 3.637], [6.393, 7.99, 5.038], [10.488, 5.151, 5.996], [9.14, 2.005, 8.771], [9.211, 8.716, 2.493], [0.466, 0.724, 4.997], [5.847, 3.241, 6.772], [4.33, 4.376, 4.981], [10.418, 9.328, 4.744]], "Si": [[10.742, 1.759, 8.559], [6.737, 4.28, 10.95], [9.784, 1.125, 2.129], [5.836, 1.245, 4.332], [1.214, 0.468, 3.622], [9.999, 9.915, 8.093], [3.523, 10.488, 7.81], [6.526, 1.367, 9.828], [4.889, 4.521, 6.452], [2.3, 8.677, 3.297], [3.983, 0.096, 10.719], [9.569, 5.294, 4.627], [2.821, 5.827, 8.001], [4.285, 5.963, 10.655], [7.742, 9.548, 9.897], [10.355, 8.236, 3.574], [9.647, 5.562, 10.681], [0.134, 2.936, 0.175], [4.581, 8.573, 1.234]], "Zr": [[10.452, 6.718, 7.535], [6.79, 9.44, 6.458], [9.637, 0.054, 5.261], [7.391, 10.144, 2.546]]}}, "structure_relaxed_by_dft": {"cubic_cell_side_angstrom": 11.021, "positions_angstrom": {"Al": [[8.536, 7.528, 1.349], [3.234, 3.04, 4.501], [0.821, 4.064, 6.506], [3.276, 8.514, 6.248], [8.39, 2.886, 4.333], [5.238, 1.578, 6.775]], "Ge": [[6.248, 7.187, 3.495], [2.699, 2.255, 1.699], [4.809, 4.715, 2.197], [7.974, 2.632, 7.557], [7.516, 5.624, 6.742]], "O": [[3.346, 10.322, 9.439], [4.72, 9.499, 6.991], [1.24, 5.461, 7.661], [6.728, 2.529, 4.028], [4.378, 1.708, 4.976], [10.658, 4.326, 10.589], [7.952, 5.06, 5.11], [3.207, 7.09, 7.163], [3.073, 8.115, 4.588], [8.077, 4.365, 7.858], [3.093, 6.056, 9.573], [9.317, 9.68, 9.529], [3.698, 5.172, 0.923], [3.159, 8.368, 1.937], [7.915, 10.164, 4.417], [9.601, 4.006, 3.682], [0.831, 8.059, 3.001], [6.279, 4.135, 1.467], [6.652, 1.463, 8.159], [3.676, 4.508, 7.548], [10.032, 2.421, 1.215], [8.632, 2.146, 5.991], [4.822, 7.395, 0.134], [0.164, 0.36, 2.366], [5.802, 5.832, 6.759], [3.884, 3.247, 2.664], [2.311, 9.792, 6.983], [4.776, 9.999, 0.55], [8.487, 7.05, 6.933], [5.561, 5.067, 10.11], [2.221, 10.266, 3.503], [0.296, 2.814, 7.538], [0.373, 1.846, 10.024], [8.607, 0.218, 1.488], [3.88, 0.984, 7.597], [6.233, 0.424, 5.774], [8.093, 5.101, 10.782], [5.823, 0.284, 3.029], [6.952, 9.098, 8.514], [7.024, 2.773, 10.383], [10.831, 8.617, 7.626], [1.539, 3.248, 0.933], [4.91, 6.098, 3.238], [7.651, 8.651, 0.261], [9.89, 6.771, 4.117], [5.763, 8.597, 2.406], [9.871, 6.592, 0.831], [7.196, 0.006, 10.299], [8.781, 10.199, 6.96], [2.957, 0.85, 0.724], [1.8, 3.586, 5.235], [7.533, 6.634, 2.494], [2.16, 1.789, 3.315], [9.861, 6.341, 9.265], [4.956, 1.274, 10.229], [10.881, 0.232, 7.974], [9.211, 1.44, 3.624], [6.388, 7.969, 5.053], [10.448, 5.132, 5.984], [9.114, 2.0, 8.74], [9.214, 8.715, 2.49], [0.458, 0.734, 5.001], [5.853, 3.226, 6.769], [4.327, 4.354, 4.978], [10.402, 9.327, 4.751]], "Si": [[10.718, 1.763, 8.543], [6.74, 4.272, 10.923], [9.766, 1.123, 2.115], [5.82, 1.239, 4.317], [1.212, 0.471, 3.626], [9.986, 9.906, 8.087], [3.502, 10.472, 7.8], [6.511, 1.361, 9.815], [4.884, 4.507, 6.45], [2.311, 8.66, 3.295], [3.972, 0.09, 10.71], [9.538, 5.294, 4.608], [2.818, 5.814, 7.991], [4.281, 5.944, 10.642], [7.726, 9.529, 9.89], [10.347, 8.236, 3.579], [9.644, 5.566, 10.659], [0.132, 2.939, 0.173], [4.581, 8.553, 1.233]], "Zr": [[10.447, 6.717, 7.513], [6.789, 9.419, 6.461], [9.611, 0.074, 5.258], [7.373, 10.124, 2.529]]}}, "run_times": ["melt and quench on the learned potential PET-MAD-S 1.6 (with VASP's single points, to correct its pressure), 6 runs (99 to 102 atoms): 3,440 to 6,379 s each on 4 vCPUs (AMD EPYC, Intel Xeon).", "r²SCAN+rVV10 relaxation in VASP, 6 runs (99 to 102 atoms): 434 to 1,296 s each on 16 vCPUs (AMD EPYC, Intel Xeon).", "r²SCAN response to a field in VASP, 4 runs (99 to 102 atoms): 1,174 to 2,251 s each on 16 vCPUs (AMD EPYC).", "r²SCAN+rVV10 force constants in VASP, 4 runs (99 to 102 atoms): 820 to 1,528 s each on 16 vCPUs (AMD EPYC, Intel Xeon).", "r²SCAN+rVV10 elastic constants in VASP, 6 runs (99 to 102 atoms): 1,256 to 2,011 s each on 16 vCPUs (AMD EPYC, Intel Xeon).", "HSE06 levels in VASP, 4 runs (99 to 102 atoms): 132 to 211 s each on 16 vCPUs (AMD EPYC).", "r²SCAN optical spectrum in VASP, 4 runs (99 to 102 atoms): 541 to 826 s each on 16 vCPUs (AMD EPYC, Intel Xeon).", "r²SCAN response to a field in VASP (again, by damped steps, as the Born charges had missed their sum rule) (99 atoms): 1,652 s on 16 vCPUs (AMD EPYC)."]}